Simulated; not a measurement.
{"formula": "CeTaO4", "space_group": "I4_1/a", "property": "effective masses", "method": {"name": "r²SCAN+U without spin–orbit coupling or phonons, as the bare bands' conductivity masses, averaged over each edge's carriers at 300 K", "program": "The DFT code and BoltzTraP2 26.3.1"}, "notes": ["A carrier's mass is the harmonic mean over directions.", "The distance to the next band is the least at one k-point, among the states within 0.1 eV of the edge.", "A density-of-states mass is that of one band with both spins which would hold as many carriers.", "Spin–orbit coupling on its heavy atoms can change the masses markedly.", "The moments are held in their order, which a real crystal may have lost at 300 K. Another order, even of nearly the same energy, can halve or double a heavy mass.", "Values are capped at 50 mₑ. A heavier mass is only rough, and the interpolation's noise can make it far too light.", "These masses can depend strongly on the U, and with the same U two codes differed by a quarter in one of our tests. Real carriers in such a crystal may hop as small polarons, which are left out.", "Coordinates of k are in the reciprocal axes of the conventional cell.", "The remaining notes are on the crystal's structure and ground state.", "In our tests on UO₂, CeO₂ and CeF₃, the gap in r²SCAN+U was about 1 to 3 eV too narrow (against the measured gaps in Chen and Kaltsoyannis, J. Phys. Chem. C 126, 11426, 2022; Lukens et al., Chemical Science, 2023; and Itoh et al., Journal of Luminescence, 2009).", "r²SCAN+U can choose the wrong magnetic order, or give one to a crystal that really has none."], "caution": "Some of these results are doubtful; see the notes after them.", "structure": {"origin_choice": 2, "cell": {"a": 5.375, "c": 11.498}, "sites": [["Ce", "4a", 0, 0.25, 0.125], ["Ta", "4b", 0, 0.25, 0.625], ["O", "16f", 0.1657, 0.0071, 0.712]], "relaxed_in": "r²SCAN+U (U = 1 eV on Ce)", "starting_structure": "a calculated one from the Open Quantum Materials Database"}, "values": {"electron_mass_mₑ": 24, "electron_masses_by_direction_mₑ": {"in the ab plane": 18, "along c": "over 50"}, "electron_density_of_states_mass_mₑ": 20, "effective_density_of_conduction_states_at_300_K_per_cm3": 2.3e+21, "conduction_bottom_at": "near k = (0.44, 0.39, 0.44)", "distance_to_the_next_conduction_band_of_its_spin_eV": 0.0, "distance_to_the_conduction_bottom_of_the_other_spin_eV": 0.37, "hole_mass_mₑ": 23, "hole_masses_by_direction_mₑ": {"in the ab plane": 24, "along c": 22}, "hole_density_of_states_mass_mₑ": 9.2, "effective_density_of_valence_states_at_300_K_per_cm3": 7e+20, "valence_top_at": "Γ", "distance_to_the_next_valence_band_of_its_spin_eV": 0.0, "distance_to_the_valence_top_of_the_other_spin_eV": 2.99}, "ground_state": {"method": "r²SCAN+U", "program": "dft", "energy_above_hull_meV_per_atom": 17, "magnetic_order": "ferromagnetic", "kind_of_order_is_decided_in_this_method": false}, "notes_on_the_results": {"notes": ["Electrons, whose edge lies at a point near k = (0.44, 0.39, 0.44): 18.1 mₑ in the ab plane and 59 along c, with a harmonic mean of 23.5. Their density-of-states mass, that of one band with both spins which would hold as many carriers as all their valleys do, is 20.2 mₑ. At the edge's own wavevector, the next band of its spin lies 0.05 eV higher. Among the states within 0.1 eV of the edge, that vertical distance falls to zero. The other spin's edge lies about 0.37 eV higher.", "HSE06 puts the conduction bottom at zone-boundary point k = (0.5, 0.5, 0), so the electrons' masses may differ from these.", "The gap of these bands, 1.79 eV, is well under HSE06's, 3.80, so their edges may be other states than the real ones, or have other shapes.", "The conduction band may be cerium's 4f, which r²SCAN misplaces.", "The remaining notes are on the crystal's structure and ground state.", "The crystal lies 17 meV per atom above another structure of this formula, a measured one (COD 9009752) in space group P2_1/c.", "The magnetic order is undecided, since the lowest states are too close to rank with confidence.", "The gap depends on the order: in r²SCAN+U and on the same k-points, another state, with opposed spins and no net moment, has a gap that is 0.07 eV wider."], "on_the_method": {"known_error": "We have no test on magnets or on bands as narrow as its electrons' and holes', whose masses depend strongly on the functional and the U, and whose real carriers often hop as small polarons."}}, "run_times": {"this_property": ["r²SCAN+U single point with band energies, 6 runs (12 atoms, 256 k-points, spin-polarised): from 23 s (bands at 67 k-points) to 57 s (bands at 320 k-points) on 16 vCPUs (Intel Xeon), summing to 3.9 min.", "BoltzTraP2, band interpolation and Boltzmann transport (12 atoms, 11 bands, 248 irreducible k-points): 8 s on 4 vCPUs (AMD EPYC).", "Together these used 63 vCPU-minutes."]}}